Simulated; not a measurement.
{"formula": "CsRbWS4", "space_group": "P2_1/m", "property": "orbital make-up of the electronic states", "method": {"name": "r²SCAN+rVV10, with Löwdin's projections of the states", "program": "our DFT code", "known_error": "In our tests on 61 crystals, our DFT code and VASP agreed within 0.05 eV on a centre and 1 point on a share nine times in ten, but another choice of orbitals often changes a share by 10 to 60% of itself, and typically moves a centre by 0.1 eV, or by 0.3 for an early metal's d and 0.7 for a metal's p."}, "notes": ["Our DFT code projects the states on free atoms' orbitals, made orthogonal by Löwdin's method, and our own script averages over energy, so counts and shares are approximate.", "A shell's centre is the mean energy of the middle 80% of its filled states, over all its element's atoms, and its marks are the means around their 10% and 90% points. Its count includes its share of the bonds, so a formally empty shell has one too.", "Energies are from the valence-band top, and states are counted down to −17 eV. A shell may have gaps between its marks, so its centre is a mean and needn't be a level. Weight in a distant band can pull a mark far out, and the centre too.", "The shares of the highest filled and the lowest empty state are means over any states that are degenerate with them. Those within 0.3 eV can differ, since a flatter band nearby can outweigh that state.", "The rest of the states lies in shells that aren't named, such as most elements' outer s, or in no orbital, as between the atoms. Most metals' empty p shells aren't projected on, so their neighbours' counts and shares take in part of that weight.", "The empty d shell of Cs isn't projected on, so the other atoms' shares take in part of that weight.", "These states are calculated without spin–orbit coupling, which would split Cs 5p, Rb 4p and W 5d.", "The remaining notes are on the crystal's structure and ground state.", "The gap in r²SCAN+rVV10 is typically 20 to 30% too narrow, by our tests."], "values": {"filled_shells": {"Cs 5p": {"electrons_per_atom": 6.0, "centre_eV": -7.26, "lower_mark_eV": -7.4, "upper_mark_eV": -7.1}, "Rb 4p": {"electrons_per_atom": 6.0, "centre_eV": -9.75, "lower_mark_eV": -9.9, "upper_mark_eV": -9.7}, "W 5d": {"electrons_per_atom": 4.6, "centre_eV": null, "lower_mark_eV": null, "upper_mark_eV": -2.5}, "S 3p": {"electrons_per_atom": 4.7, "centre_eV": -1.73, "lower_mark_eV": -3.2, "upper_mark_eV": -0.3}}, "shares_within_0.3_eV_of_the_valence_band_top_percent": {"S 3p": 98, "the rest": 2}, "shares_within_0.3_eV_of_the_conduction_band_bottom_percent": {"W 5d": 52, "S 3p": 37, "the rest": 11}, "shares_of_the_highest_filled_state_percent": {"S 3p": 99, "the rest": 1}, "shares_of_the_lowest_empty_state_percent": {"W 5d": 53, "S 3p": 34, "the rest": 13}}, "structure": {"cell": {"a": 6.677, "b": 7.062, "c": 10.007, "beta": 111.05}, "sites": [["Cs", "2e", 0.1163, 0.25, 0.3883], ["Rb", "2e", 0.2972, 0.25, 0.9892], ["W", "2e", 0.6596, 0.25, 0.7727], ["S", "2e", 0.8137, 0.25, 0.0086], ["S", "2e", 0.9044, 0.25, 0.674], ["S", "4f", 0.4567, -0.001, 0.7049]], "relaxed_in": "r²SCAN+rVV10", "starting_structure": "a calculated one from the Alexandria database"}, "ground_state": {"method": "r²SCAN+rVV10", "program": "our DFT code", "energy_above_hull_meV_per_atom": 5, "magnetic_order": "none"}, "notes_on_the_results": {"notes": ["Part of W 5d lies far down, among the s bands, which pull its lower mark down to −8.2 eV, and can pull its centre too, which comes out at −3.00 eV, so neither is given as a value.", "The highest energy at which Cs 5p holds most of the states is −7.12 eV, and the next band begins 3.60 eV above that. The highest energy at which Rb 4p holds most of the states is −9.57 eV, and the next band begins 2.15 eV above that."]}, "run_times": {"this_property": ["Our DFT code, r²SCAN+rVV10 single point with density of states (14 atoms, 48 k-points, 432-point k-mesh for the density of states): 20 s on 16 vCPUs (AMD EPYC)."]}}